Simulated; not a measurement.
{"formula": "Ba2CaOsN4", "space_group": "Pmmn", "property": "effective masses", "method": {"name": "r²SCAN without spin–orbit coupling or phonons, as the bare bands' conductivity masses, averaged over each edge's carriers at 300 K", "program": "The DFT code and BoltzTraP2 26.3.1", "known_error": "We have no test on the edges of a gap that may lie between d levels, whose masses depend strongly on the functional."}, "notes": ["A carrier's mass is the harmonic mean over directions.", "The distance to the next band is the least at one k-point, among the states within 0.1 eV of the edge.", "Spin–orbit coupling on its heavy atoms can change the masses markedly.", "Coordinates of k are in the reciprocal axes of the conventional cell."], "caution": "Some of these results are doubtful; see the notes after them.", "values": {"electron_mass_mₑ": 2.9, "electron_masses_by_direction_mₑ": {"along b": 1.7, "along a": 4.0, "along c": 4.9}, "electron_density_of_states_mass_mₑ": 6.8, "effective_density_of_conduction_states_at_300_K_per_cm3": 4.4e+20, "conduction_bottom_at": "near k = (0.17, 0, 0)", "distance_to_the_next_conduction_band_eV": 0.0, "hole_mass_mₑ": 2.0, "hole_masses_by_direction_mₑ": {"along a": 1.1, "along b": 1.8, "along c": 19}, "hole_density_of_states_mass_mₑ": 7.6, "effective_density_of_valence_states_at_300_K_per_cm3": 5.2e+20, "valence_top_at": "near k = (0.5, 0.5, 0.33)", "distance_to_the_next_valence_band_eV": 0.0}, "structure": {"origin_choice": 2, "cell": {"a": 6.028, "b": 7.776, "c": 6.492}, "sites": [["Ba", "4e", 0.25, 0.0117, 0.2234], ["Ca", "2a", 0.25, 0.25, 0.7676], ["Os", "2b", 0.25, 0.75, 0.7853], ["N", "4e", 0.25, 0.5501, 0.6501], ["N", "4f", 0.5297, 0.25, 0.9976]], "relaxed_in": "r²SCAN", "starting_structure": "a calculated one from the Alexandria database"}, "ground_state": {"method": "r²SCAN", "program": "dft", "energy_above_hull_meV_per_atom": 49, "magnetic_order": "none"}, "notes_on_the_results": {"notes": ["Two bands meet at the valence top, to within 5 meV.", "HSE06 puts the conduction bottom at Γ, so the electrons' masses may differ from these.", "HSE06 puts the valence top at zone-boundary point k = (0.5, 0.5, 0.5), so the holes' masses may differ from these.", "The gap of these bands, 0.33 eV, is well under HSE06's with spin–orbit coupling, 1.11, but HSE06 can overstate the gaps of such compounds, so either may be the nearer.", "The remaining notes are on the crystal's structure and ground state.", "In r²SCAN, a gap as narrow as this crystal's is often half the real one, or less."]}, "run_times": {"this_property": ["r²SCAN single point with band energies, 6 runs (16 atoms, 72 k-points): from 14 s (bands at 45 k-points) to 39 s (bands at 275 k-points) on 16 vCPUs (Intel Xeon), summing to 2.7 min.", "r²SCAN single point with band energies (16 atoms, 72 k-points, bands at 2 k-points): 11 s on 4 vCPUs (Intel Xeon).", "BoltzTraP2, band interpolation and Boltzmann transport (16 atoms, 6 bands, 740 irreducible k-points): 21 s on 4 vCPUs (AMD EPYC).", "Together these used 45 vCPU-minutes."]}}